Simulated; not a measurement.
{"formula": "SrZn(SO4)2", "space_group": "R-3", "property": "elastic stiffness", "method": {"name": "r²SCAN, from the stresses under strains of about 1% with the atoms relaxed, at 0 K", "program": "dft", "known_error": "In our tests of r²SCAN on semiconductors and insulators without moments, the bulk modulus was typically 6% from the measured one (167 crystals), and the shear modulus 4%, mostly too high (57)."}, "notes": ["The constants are the independent ones, in Voigt's notation, with x along a and y in the plane of a and b.", "The first three moduli are a polycrystal's, as Hill's means of Reuss's and Voigt's bounds, and they give the sound speeds and the Debye temperature. The hydrostatic bulk modulus is a single crystal's, in the limit of zero pressure. The minimum conductivity is Cahill's estimate of what vibrations alone would carry in the same solid fully disordered, at high temperature, and isn't the crystal's.", "An elastically stable crystal can still have unstable vibrations.", "The remaining notes are on the crystal's structure and ground state.", "The gap in r²SCAN is typically 20 to 30% too narrow, by our tests."], "structure": {"cell": {"a": 4.786, "c": 21.275}, "sites": [["Sr", "3a", 0, 0, 0], ["Zn", "3b", 0, 0, 0.5], ["S", "6c", 0, 0, 0.2468], ["O", "6c", 0, 0, 0.3166], ["O", "18f", 0.0056, 0.2974, 0.2258]], "relaxed_in": "r²SCAN", "starting_structure": "a calculated one from the Alexandria database"}, "values": {"bulk_modulus_GPa": 67.8, "shear_modulus_GPa": 38.4, "young_modulus_GPa": 96.8, "poisson_ratio": 0.26, "elastically_stable": true, "elastic_constants_GPa": {"C11": 136, "C12": 48.1, "C13": 43.3, "C33": 85.3, "C44": 39.1, "C14": 6.5, "C15": 0.1}, "density_g_per_cm3": 4.07, "hydrostatic_bulk_modulus_GPa": 65.9, "bulk_modulus_bounds_GPa": [65.9, 69.7], "shear_modulus_bounds_GPa": [37.3, 39.4], "universal_anisotropy_index": 0.33, "bulk_over_shear_modulus": 1.77, "young_moduli_along_x_y_z_GPa": [107, 107, 65.0], "linear_compressibilities_along_x_y_z_per_TPa": [3.5, 3.5, 8.17], "longitudinal_sound_speed_km_per_s": 5.4, "transverse_sound_speed_km_per_s": 3.07, "mean_sound_speed_km_per_s": 3.41, "debye_temperature_K": 447, "minimum_lattice_thermal_conductivity_W_per_m_K": 1.2}, "ground_state": {"method": "r²SCAN", "program": "dft", "energy_above_hull_meV_per_atom": 24, "magnetic_order": "none"}, "run_times": {"this_property": ["r²SCAN relaxation in a fixed cell for the elastic constants, 5 runs (12 atoms, 196 k-points): from 9 s (4 steps) to 20 s (5 steps) on 16 vCPUs (AMD EPYC), summing to 70 s."]}}